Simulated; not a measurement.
{"formula": "Nd3Ga3Ge2O10S3", "space_group": "P-62c", "property": "the gap and the moments in a hybrid functional", "method": {"name": "a hybrid functional, starting from the crystal as relaxed in r²SCAN", "program": "dft", "settings": {"hybrid": "B3LYP"}, "run_in": "B3LYP", "as_run": ["The DFT code calculated the crystal as relaxed in r²SCAN, with no atom moved, in B3LYP, which has 20% exact exchange at every range, with parameters fitted to molecules."], "in_general": "Bands and any moments are made self-consistent in the hybrid from the ground state's magnetic order, with atoms held and without spin–orbit coupling. The less a crystal screens, the more exact exchange it needs. In our tests against 125 nonmagnetic solids' measured gaps, HSE06 was mostly nearer where PBE0 gave under 5 eV, which averaged 0.5 too wide. PBE0 was nearer above. Beyond 6.5 eV both fell short. The DFT code gives the levels and the moments, and our own scripts find the band edges among them.", "caveats": ["The 4f electrons of Nd are held in the core, so these bands lack their levels, some of which may really lie inside a gap.", "The starting structure is from Yan et al., Dalton Transactions, 2025, doi:10.1039/d5dt01100k, with one misprinted coordinate corrected.", "Our PAW files hold the 4f electrons of Nd in the core, as those of a trivalent ion, so its 4f moments and levels are left out unless a method treats that shell by name."]}, "notes": ["The DFT code calculated the crystal as relaxed in r²SCAN, with no atom moved, in B3LYP, which has 20% exact exchange at every range, with parameters fitted to molecules.", "The 4f electrons of Nd are held in the core, so these bands lack their levels, some of which may really lie inside a gap."], "structure": {"cell": {"a": 10.06, "c": 7.357}, "sites": [["Nd", "6h", 0.0305, 0.3857, 0.25], ["Ga", "6g", 0.8096, 0, 0], ["Ge", "4f", "1/3", "2/3", 0.0065], ["O", "2c", "1/3", "2/3", 0.25], ["O", "6g", 0.1778, 0, 0], ["O", "12i", 0.159, 0.5034, 0.5371], ["S", "6h", 0.0203, 0.6917, 0.25]], "relaxed_in": "r²SCAN", "starting_structure": "a measured one, from a paper's table"}, "values": {"band_gap_by_B3LYP_in_eV": 4.9}, "notes_on_the_results": {"notes": ["Band gap (B3LYP): 4.90 eV. Whether it is direct is left open, since the calculated cell is nearly 2 copies of a smaller one, whose bands it folds together. r²SCAN's own gap is 3.77 eV."]}, "run_times": {"this_calculation": ["B3LYP single point with band energies (42 atoms, 12 k-points, bands at 4 k-points): 6.6 min on 16 vCPUs (Intel Xeon)."]}}